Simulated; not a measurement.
{"material": "amorphous Zn₆₉Hf₂₆Si₅ oxide", "nominal_atomic_percent": {"Hf": 11.26, "O": 56.71, "Si": 2.16, "Zn": 29.87}, "how_its_cells_were_made": "The learned potential PET-MAD-S 1.6 cooled 6 melts of about 100 atoms (starting temperature 3700 to 4400 K) at 82 to 97 K/ps, with its pressure corrected to DFT's, to 45% of their starting temperature, and then to 300 K in a few ps. VASP, in r²SCAN+rVV10 without spin, then relaxed each glass's atoms and volume at 0 K. Springs kept the hot anions from pairing. So fast a quench leaves more disorder than a real glass has, and the composition may really crystallise or unmix.", "cells": 6, "density": {"method": "The volume that VASP's r²SCAN+rVV10 gave after the learned potential's quench.", "known_error": "It was 4% from the measured density (root mean square) in 45 oxide glasses and dense films.", "g_per_cm3": 6.62}, "thermal_conductivity": {"method": "Calculated by the harmonic theory of Allen and Feldman, in r²SCAN+rVV10 without spin, by our plane-wave PAW DFT code. That relaxed each cell's atoms again at its volume, to 0.003 eV/Å, and found its force constants by perturbation theory, at 500 eV and Γ. They were interpolated to 4×4×4 wavevectors, with the long-ranged forces of the Born charges. A mode's diffusivity sums its couplings to the others by the heat flux, and we gave that sum's delta function a Gaussian's standard deviation of 0.94 to 0.99 meV, which is four spacings of the lower half of the modes. The modes have Bose–Einstein statistics, and the structure is frozen at every temperature. Anharmonicity, the long free paths of sound waves, any electrons' heat and a film's interfaces are left out.", "known_error": "It usually reads low, and it failed its check on films. For about 55 bulk oxide glasses at room temperature, it gave a median 0.8 of the measured value, and 0.65 to 1.1 for eight in ten. About a quarter of those were measured as diffusivities, which we multiplied by our own heat capacities. For 19 oxide and nitride films the median was 0.8 too, but that range was 0.5 to 1.6, and it predicted the changes between one laboratory's films no better than assuming none. In–Zn and In–Ga–Zn oxides read 0.45 to 0.75, and no oxide of Hf or Zr could be checked. Other temperatures are nearly unchecked, and the cold values can be much lower still, as Si₃N₄'s was at 100 K.", "numerical_tests": "In tests on three to fourteen oxide cells each, other k-points, a higher cutoff or HSE06 moved the value at 300 K by under 2%. Twice the atoms moved Al₂O₃'s by 2%, and SiO₂'s by −1 ± 8%. VASP's force constants, with our own sum, agreed within 3% in two cells.", "at_300_k_w_per_m_k": 0.733, "its_standard_error_over_the_cells": 0.008, "by_cell_at_300_k_w_per_m_k": {"1": 0.728, "2": 0.746, "3": 0.704, "4": 0.739, "5": 0.726, "6": 0.758}, "thermal_diffusivity_at_300_k_mm2_per_s": 0.281, "by_temperature_w_per_m_k": {"100 K": 0.418, "150 K": 0.544, "200 K": 0.631, "250 K": 0.691, "300 K": 0.733, "400 K": 0.785, "500 K": 0.813, "600 K": 0.829}}, "minimum_thermal_conductivity": {"method": "Cahill and Pohl's formula, for comparison, with the speeds of sound from Voigt's averages of VASP's r²SCAN+rVV10 elastic constants. For those a learned potential proposed how the ions follow a strain.", "known_error": "For about 75 oxides and nitrides, the value at 300 K was a median 1.0 times the measured one, and 0.7 to 1.6 for eight in ten. Such cells' Young's moduli average about a fifth under the measured ones, so the speeds are probably a tenth low.", "longitudinal_and_transverse_speeds_km_per_s": [4.75, 2.33], "at_300_k_w_per_m_k": 0.88, "at_high_temperature_w_per_m_k": 0.98}, "thermodynamics": {"method": "Our harmonic sums over the same r²SCAN+rVV10 modes of our DFT code, at constant volume.", "known_error": "They weren't checked against measurements. They leave out anharmonicity, expansion, the glass transition and the configurational entropy.", "heat_capacity_j_per_g_k": {"100 K": 0.186, "150 K": 0.263, "200 K": 0.321, "250 K": 0.364, "300 K": 0.395, "400 K": 0.434, "500 K": 0.457, "600 K": 0.47}, "vibrational_entropy_at_300_k_j_per_k_and_mole_of_atoms": 22.5, "zero_point_energy_mev_per_atom": 62.9}, "vibrations": {"method": "Our sums over the same harmonic r²SCAN+rVV10 modes and Allen–Feldman diffusivities of our DFT code, with the cells pooled. A participation ratio is 1 where all atoms share a mode's energy equally.", "known_error": "They weren't checked against measurements. In four cells of various glasses, VASP's wavenumbers agreed within about 5 cm⁻¹ (root mean square). So small a cell describes the lowest band poorly, and overstates a localised mode's participation ratio.", "columns": ["per cent of the modes", "their mean diffusivity in mm²/s", "per cent of the conductivity at 300 K", "their mean participation ratio at Γ", "per cent of the infrared intensity at Γ, by the Born charges of every cell"], "by_wavenumber_per_cm": {"0 to 100": [13.0, 0.436, 25.7, 0.27, 1.4], "100 to 200": [22.2, 0.328, 31.9, 0.35, 5.5], "200 to 300": [15.8, 0.23, 14.8, 0.35, 13.6], "300 to 400": [11.7, 0.202, 8.6, 0.27, 23.5], "400 to 500": [12.2, 0.23, 8.8, 0.25, 24.4], "500 to 600": [11.5, 0.218, 6.7, 0.23, 14.5], "600 to 700": [7.3, 0.191, 3.1, 0.16, 6.5], "700 to 800": [3.3, 0.069, 0.4, 0.08, 3.1], "800 to 900": [1.3, 0.03, 0.1, 0.04, 2.6], "900 to 1000": [1.3, 0.059, 0.1, 0.04, 3.7], "1000 to 1100": [0.4, 0.036, 0.0, 0.02, 1.4]}}, "dielectric_response": {"method": "Perturbation theory in r²SCAN+rVV10 by our DFT code, on a shifted 2×2×2 mesh, with the ions' part from the harmonic modes at Γ. One soft mode can dominate that part in a cell, so these are medians over every cell.", "known_error": "These weren't themselves checked against measurements. In 356 oxide cells both constants were a median 2% above those of a method in VASP, whose static constant erred by about 25% against measured oxides. That one was 1.6 to 1.8 times too high for five of nine films with much La or Zr, and only 0.4 to 0.6 of the four highest measured constants, those of Nb₂O₅, SrTa₂O₆, LaLuO₃ and a bismuth borate.", "electronic_dielectric_constant": 3.98, "static_dielectric_constant": 15.9, "mean_born_charges_e": {"Hf": 4.8, "O": -2.19, "Si": 3.33, "Zn": 2.12}}, "run_times": ["r²SCAN+rVV10 relaxation, perturbation theory with a field and Allen–Feldman sums in our DFT code, 6 runs (99 to 102 atoms): 630 to 775 s each on 16 vCPUs (AMD EPYC)."]}